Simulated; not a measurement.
{"series": "The Σ51 (772)[1-10] symmetric tilt boundary in bcc crystals", "what_changes": "the crystal", "about": "These values are gathered from the members' own records, and the series may have further members that aren't given here. A pair of members is compared in the methods that have both. The methods disagree on it if two put it in opposite orders, each by more than any stated margin, and it's otherwise too close to tell if one is within that margin. Signs are counted likewise. A percentage is null where the mean size is within the margin. Agreement between methods doesn't show that they're right.", "quantities": [{"quantity": "the boundary's energy, in J/m²", "methods_and_checks": ["DFT at 0 K in the DFT code, on the lowest form that a search with potentials found, but for any that was set aside. r²SCAN relaxed it, and PBEsol and RPBE are single points, scaled to their own bulk volumes. The parted faces keep the boundary's repeat, with no larger reconstruction, and may keep part of the boundary. This sort missed its lab check, of clean boundaries in metals. The median of three of our higher-energy boundaries stood for a polycrystal. The energies were measured hot, and ours are at 0 K. Works of separation are unchecked."], "members": [{"member": "Mo", "r²SCAN": 2.039, "PBEsol": 1.99, "RPBE": 1.823}, {"member": "Nb", "note": "The grains are distorted even in their middles (an atom's neighbours lie up to 0.13 Å from their places), so the two boundaries interact. ", "r²SCAN": 1.056, "PBEsol": 1.132, "RPBE": 1.028}, {"member": "Ta", "note": "The grains are distorted even in their middles (an atom's neighbours lie up to 0.18 Å from their places), so the two boundaries interact. ", "r²SCAN": 1.317, "PBEsol": 1.341, "RPBE": 1.226}, {"member": "W", "r²SCAN": 2.699, "PBEsol": 2.583, "RPBE": 2.406}], "agreement": {"margin": 0.02, "all methods": {"on_each_member's_sign": {"agree": 4, "disagree": 0}, "on_each_pair's_order": {"agree": 6, "disagree": 0}}, "PBEsol against r²SCAN": {"on_each_member's_sign": {"agree": 4, "disagree": 0}, "on_each_pair's_order": {"agree": 6, "disagree": 0}, "mean_difference": -0.0162, "mean_absolute_difference_as_percent_of_the_mean_size": 3.7, "mean_absolute_difference_in_changes_between_members_as_percent_of_their_mean_size": 11.5}, "RPBE against r²SCAN": {"on_each_member's_sign": {"agree": 4, "disagree": 0}, "on_each_pair's_order": {"agree": 6, "disagree": 0}, "mean_difference": -0.157, "mean_absolute_difference_as_percent_of_the_mean_size": 8.8, "mean_absolute_difference_in_changes_between_members_as_percent_of_their_mean_size": 16.3}}}, {"quantity": "the work of separation, in J/m²", "methods_and_checks": ["DFT at 0 K in the DFT code, on the lowest form that a search with potentials found, but for any that was set aside. r²SCAN relaxed it, and PBEsol and RPBE are single points, scaled to their own bulk volumes. The parted faces keep the boundary's repeat, with no larger reconstruction, and may keep part of the boundary. This sort missed its lab check, of clean boundaries in metals. The median of three of our higher-energy boundaries stood for a polycrystal. The energies were measured hot, and ours are at 0 K. Works of separation are unchecked."], "members": [{"member": "Mo", "r²SCAN": 4.4, "PBEsol": 4.68, "RPBE": 3.79}, {"member": "Nb", "note": "The grains are distorted even in their middles (an atom's neighbours lie up to 0.13 Å from their places), so the two boundaries interact. ", "r²SCAN": 3.76, "PBEsol": 3.9, "RPBE": 3.2}, {"member": "Ta", "note": "The grains are distorted even in their middles (an atom's neighbours lie up to 0.18 Å from their places), so the two boundaries interact. ", "r²SCAN": 4.27, "PBEsol": 4.32, "RPBE": 3.63}, {"member": "W", "r²SCAN": 4.89, "PBEsol": 5.09, "RPBE": 4.24}], "agreement": {"margin": 0.04, "all methods": {"on_each_member's_sign": {"agree": 4, "disagree": 0}, "on_each_pair's_order": {"agree": 6, "disagree": 0}}, "PBEsol against r²SCAN": {"on_each_member's_sign": {"agree": 4, "disagree": 0}, "on_each_pair's_order": {"agree": 6, "disagree": 0}, "mean_difference": 0.168, "mean_absolute_difference_as_percent_of_the_mean_size": 3.9, "mean_absolute_difference_in_changes_between_members_as_percent_of_their_mean_size": 21.3}, "RPBE against r²SCAN": {"on_each_member's_sign": {"agree": 4, "disagree": 0}, "on_each_pair's_order": {"agree": 6, "disagree": 0}, "mean_difference": -0.615, "mean_absolute_difference_as_percent_of_the_mean_size": 14.2, "mean_absolute_difference_in_changes_between_members_as_percent_of_their_mean_size": 8.5}}}, {"quantity": "the excess volume, in Å³/Å²", "methods_and_checks": ["DFT at 0 K in the DFT code, on the lowest form that a search with potentials found, but for any that was set aside. r²SCAN relaxed it, and PBEsol and RPBE are single points, scaled to their own bulk volumes. The parted faces keep the boundary's repeat, with no larger reconstruction, and may keep part of the boundary. This sort missed its lab check, of clean boundaries in metals. The median of three of our higher-energy boundaries stood for a polycrystal. The energies were measured hot, and ours are at 0 K. Works of separation are unchecked."], "members": [{"member": "Mo", "r²SCAN": 0.26}, {"member": "Nb", "note": "The grains are distorted even in their middles (an atom's neighbours lie up to 0.13 Å from their places), so the two boundaries interact. ", "r²SCAN": 0.1}, {"member": "Ta", "note": "The grains are distorted even in their middles (an atom's neighbours lie up to 0.18 Å from their places), so the two boundaries interact. ", "r²SCAN": 0.11}, {"member": "W", "r²SCAN": 0.32}]}]}